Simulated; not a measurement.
{"formula": "Ti1.476Hf0.524Cu", "space_group": "I4/mmm", "property": "random alloy", "of": {"alloy": "(Ti1-xHfx)2Cu", "x": 0.262}, "method": {"name": "r²SCAN on a special quasirandom cell of 63 atoms, at 0 K and without the entropy of mixing", "program": "The DFT code, and icet 4.0 for the arrangement", "known_error": "We have no test on such alloys, and in our tests on eight alloys of two metals, the mixing energy missed the measured or fitted one by 17 meV per atom on average, and by 48 in Cu–Au."}, "notes": ["Neither end member was found to have moments, and the cell was calculated without spin.", "The formation energy is relative to ω-Ti (lower in r²SCAN than its usual form), hcp Hf and fcc Cu.", "Our list of phases has no other structure of this formula, so none was compared."], "structure": {"cell": {"a": 2.996, "c": 10.762}, "sites": [[{"Ti": 0.738, "Hf": 0.262}, "4e", 0, 0, 0.3404], ["Cu", "2a", 0, 0, 0]], "relaxed_in": "r²SCAN", "starting_structure": "one between the relaxed Ti2Cu and Hf2Cu, both begun in the structure of Ti2Cu, which is a calculated one from the Materials Project"}, "values": {"mixing_energy_meV_per_atom": 18.7, "interaction_parameter_eV_per_shared_site": 0.145, "formation_energy_eV_per_atom": -0.108, "density_g_per_cm3": 7.83, "volume_Å3_per_atom": 16.1, "volume_above_vegards_law_percent": 0.4}, "ground_state": {"method": "r²SCAN", "program": "dft", "energy_above_hull_meV_per_atom": 19}, "notes_on_the_results": {"notes": ["The mixing energy takes the end members on the cell's own k-points, and would be 18.6 meV per atom with them on their usual meshes. In our tests on small cells of metals, the k-points left errors of up to 4 meV per atom in the mixing energy.", "The structure is the supercell's average, in Ti2Cu's symmetry, and the atoms lie up to 0.20 Å from its sites. A learned potential took the relaxation's first steps, and DFT finished it."]}, "run_times": {"this_property": ["r²SCAN single point, 9 runs (3 atoms): from 3 s (243 k-points, spin-polarised) to 32 s (2,520 k-points) on 4 vCPUs (AMD EPYC), summing to 63 s.", "r²SCAN single point, 2 runs: 16 s (3 atoms, 2,520 k-points) and 7.2 min (63 atoms, 120 k-points) on 16 vCPUs (AMD EPYC).", "r²SCAN relaxation, 2 runs (3 atoms, 800 k-points): 8 s (6 steps) and 8 s (5 steps) on 4 vCPUs (AMD EPYC).", "r²SCAN relaxation, 3 runs (5 steps): from 9 s (3 atoms, 3,888 k-points) to 6.1 min (63 atoms, 48 k-points) on 16 vCPUs (AMD EPYC), summing to 6.4 min.", "r²SCAN single point with band energies, 2 runs (3 atoms): 5 s (800 k-points, bands at 346 k-points) and 8 s (1,125 k-points, bands at 387 k-points) on 4 vCPUs (AMD EPYC).", "The learned potential PET-MAD, first guess at the structure, which DFT may not use (3 atoms): 13 s on 4 vCPUs (AMD EPYC).", "The learned potential PET-MAD, relaxations of the shaken end members, with the choice of their supercell (63 atoms): 29 s on 4 vCPUs (Intel Xeon).", "icet and the learned potential PET-MAD, search for a special quasirandom structure, and its relaxation to start DFT from (63 atoms): 38 s on 4 vCPUs (AMD EPYC).", "Together these used 3.9 vCPU-hours.", "Its runs, timed or not, include those on its pure end members."]}}